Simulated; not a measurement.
{"formula": "Sb2Se2S", "space_group": "R-3m", "property": "Seebeck coefficient against doping and temperature", "of": {"carriers": "holes"}, "method": {"name": "Boltzmann equation at a constant relaxation time, on r²SCAN's bands with spin–orbit coupling and without rVV10", "program": "The DFT code and BoltzTraP2 26.3.1", "known_error": "In our tests on six undoped semimetals at 300 K, it had the wrong sign in four, and missed the measured coefficients by 9 to 177 μV/K. In later tests with the DFT code on ScAs and WSi₂, whose bands overlap by over 1 eV, it had the right signs, and missed their small coefficients by up to 7 μV/K. In our tests on 18 doped crystals with gaps under 1 eV in r²SCAN, it missed 76 measured coefficients by 24 μV/K in the median, and nine in ten by under 100. Our checks add no k-points between the lines that a note describes, so a value can occasionally be off by several times what they show, above all where many bands cross near an edge, as in a supercell."}, "notes": ["Each mass is that of one parabolic band with as many holes and the same conductivity or Seebeck coefficient. Those are of the holes alone, and count the undoped crystal's own among them.", "The values without an axis are for grains of all orientations side by side.", "While one sign of carrier conducts, the coefficient depends on how the relaxation time changes with energy, and not on its length. The second set of values has scattering in proportion to the density of states, which in doped crystals missed measurements by more, nearly always falling short, and sometimes had the wrong sign.", "Doping only moves the Fermi level in the static crystal's bands, which is crude at 10²¹ per cm³. Phonon drag and polarons are left out, and whether the crystal can be so doped or so heated isn't calculated.", "The remaining notes are on the crystal's structure and ground state.", "With spin–orbit coupling a gap in r²SCAN+rVV10 is usually too narrow, so it needn't be nearer the real one than the gap without."], "caution": "Some of these results are doubtful; see the notes after them.", "values": {"net_doping_per_cm3": [1e+18, 1e+19, 1e+20, 1e+21], "seebeck_coefficient_microvolt_per_K": {"300 K": [164, 120, 107, 46], "600 K": [47, 222, 191, 90], "900 K": [38, 142, 248, 125]}, "seebeck_coefficient_with_scattering_by_density_of_states_microvolt_per_K": {"300 K": [39, 33, -23, 17], "600 K": [-29, 26, 6, 18], "900 K": [-38, -24, 19, 14]}, "seebeck_coefficient_by_axis_microvolt_per_K": {"a": {"300 K": [164, 132, 105, 47], "600 K": [20, 226, 191, 90], "900 K": [4, 115, 248, 125]}, "c": {"300 K": [null, 98, 110, 45], "600 K": [116, 214, 190, 89], "900 K": [161, 227, 249, 124]}}, "conductivity_over_relaxation_time_1e18_per_ohm_m_s": {"300 K": [0.2, 1.2, 8.9, 68], "600 K": [0.66, 1.2, 8.3, 63], "900 K": [1.9, 2.0, 7.5, 56]}, "conductivity_over_relaxation_time_by_axis_1e18_per_ohm_m_s": {"a": {"300 K": [0.18, 1.2, 9.9, 74], "600 K": [0.71, 1.2, 9.1, 68], "900 K": [2.2, 2.2, 8.1, 61]}, "c": {"300 K": [0.25, 1.3, 7.0, 58], "600 K": [0.55, 1.1, 6.9, 53], "900 K": [1.2, 1.5, 6.3, 47]}}, "undoped_seebeck_coefficient_microvolt_per_K": {"300 K": -21, "600 K": 3, "900 K": 25}, "undoped_seebeck_coefficient_with_scattering_by_density_of_states_microvolt_per_K": {"300 K": -41, "600 K": -37, "900 K": -39}, "undoped_seebeck_coefficient_by_axis_microvolt_per_K": {"a": {"300 K": -52, "600 K": -26, "900 K": -9}, "c": {"300 K": null, "600 K": 84, "900 K": 151}}, "undoped_conductivity_over_relaxation_time_1e18_per_ohm_m_s": {"300 K": 0.14, "600 K": 0.66, "900 K": 1.9}, "undoped_conductivity_over_relaxation_time_by_axis_1e18_per_ohm_m_s": {"a": {"300 K": 0.13, "600 K": 0.73, "900 K": 2.2}, "c": {"300 K": null, "600 K": 0.53, "900 K": 1.2}}, "undoped_carriers_of_each_sign_per_cm3": {"300 K": 3.4e+17, "600 K": 2.6e+18, "900 K": 9.8e+18}, "fermi_level_below_the_valence_band_top_eV": {"300 K": [0.01, 0.1, 0.26, 0.44], "600 K": [-0.02, 0.05, 0.21, 0.43], "900 K": [-0.05, -0.01, 0.15, 0.39]}, "conductivity_mass_in_electron_masses": {"300 K": [0.17, 0.23, 0.32, 0.41], "600 K": [0.26, 0.27, 0.34, 0.45], "900 K": [0.34, 0.35, 0.39, 0.5]}, "seebeck_mass_in_electron_masses": {"300 K": [0.14, 0.21, 0.84, 1.6], "600 K": [0.35, 0.43, 0.96, 1.6], "900 K": [0.81, 0.84, 1.1, 1.6]}, "highest_power_factor_over_relaxation_time_1e10_W_per_m_K2_s": {"300 K": 20, "600 K": 55, "900 K": 90}, "doping_at_that_power_factor_per_cm3": {"300 K": 4e+20, "600 K": 6e+20, "900 K": 8e+20}, "seebeck_coefficient_at_that_power_factor_microvolt_per_K": {"300 K": 78, "600 K": 118, "900 K": 141}, "with_a_coefficient_of_at_least_100_microvolt_per_K": {"highest_power_factor_over_relaxation_time_1e10_W_per_m_K2_s": {"300 K": 16}, "doping_at_that_power_factor_per_cm3": {"300 K": 2e+20}, "seebeck_coefficient_at_that_power_factor_microvolt_per_K": {"300 K": 100}}, "gap_of_these_bands_eV": 0.03}, "structure": {"cell": {"a": 3.984, "c": 28.56}, "sites": [["Sb", "6c", 0, 0, 0.395], ["Se", "6c", 0, 0, 0.2169], ["S", "3a", 0, 0, 0]], "relaxed_in": "r²SCAN+rVV10", "starting_structure": "a calculated one from the Alexandria database"}, "ground_state": {"method": "r²SCAN+rVV10", "program": "dft", "energy_above_hull_meV_per_atom": 24, "magnetic_order": "none"}, "notes_on_the_results": {"notes": ["The undoped crystal's own electrons and holes change the coefficient by 10 μV/K or more up to 10¹⁸ per cm³ at 300 K, up to 10¹⁹ at 600 K and up to 10²⁰ at 900 K, and the second set's often at heavier doping and lower temperature too. Those values hang on the gap, and on giving electrons and holes the same relaxation time. r²SCAN usually makes a gap too narrow. HSE06 gives these bands a gap of 0.18 eV.", "The bands have a gap of 0.03 eV, against a gap of 0.14 eV without spin–orbit coupling. A narrow gap or an overlap can change much with the method, and these results with it.", "Within 0.3 eV of their top, the valence bands have maxima at Γ (one valley) and at a point near k = (0.27, 0, 0.99) (6 valleys, 0.28 eV lower). Here k is in the reciprocal axes of the conventional cell. Valleys with a barrier of under 15 meV between them count as one. Where two bands cross, the interpolation can make the crossing look like a valley.", "The sums count the calculated bands' states within 1.2 eV of the band edges, with BoltzTraP2's limit on the Fermi function's argument (fd._FD_XMAX) set to 60. For the second set, our script finds the mean squared velocity at each energy in bins of 0.005 meV, on up to eight randomly shifted k-meshes.", "BoltzTraP2 interpolated the bands from 550 k-points that symmetry leaves distinct, and misses further points near the edges by about 1 meV. The crystal's lattice planes lie up to 9.5 Å apart, so each k-point near a band edge was put on a line of 16 across the zone, at right angles to those planes. As a check, the sums were repeated with lines of half as many, and with a Fourier series that is smoother from one line to the next, and on a coarser mesh of the interpolated bands, each time with other random shifts. That changes the given tables of Seebeck coefficients and conductivities by 5% or less, with a coefficient's size taken as at least 86 μV/K and at most 500. Any that it changes by over 5%, or doesn't give, is null, as is an axis's coefficient wherever its conductivity is. So is any mass or power factor that rests on one, or itself changes by over 10%, or whose best doping isn't settled.", "The undoped values hang on the gap, and the coefficient above all on the assumption that electrons and holes have the same relaxation time. At 600 and 900 K the two sets disagree even in its sign, so the bands alone don't settle it.", "The highest power factor is sought among the dopings of 10¹⁷ to 10²¹ per cm³ that give the coefficient the carriers' own sign, and leave the Fermi level within 0.5 eV of the gap. At 300 K its coefficient is under 100 μV/K in size, so the carriers' own conduction of heat would leave a poor thermoelectric.", "The remaining notes are on the crystal's structure and ground state.", "Learned potentials relaxed some other structures of this formula and put them higher, and DFT didn't calculate them, so one may still be lower.", "In r²SCAN+rVV10, a gap as narrow as this crystal's is often half the real one, or less."]}, "run_times": {"this_property": ["r²SCAN single point, 2 runs (5 atoms): 4 s (100 k-points) and 23 s (392 k-points) on 4 vCPUs.", "r²SCAN single point with band energies, 3 runs (5 atoms, 242 k-points): from 4 s (bands at 3 k-points) to 11 s (bands at 104 k-points) on 4 vCPUs (Intel Xeon), summing to 24 s.", "r²SCAN+SOC single point with band energies, 2 runs (5 atoms, 169 k-points): 9 s (bands at 48 k-points) and 10 s (bands at 59 k-points) on 16 vCPUs (AMD EPYC).", "r²SCAN+SOC single point with band energies, 4 runs (5 atoms, 169 k-points): from 11 s (bands at 3 k-points) to 2.2 min (bands at 235 k-points) on 4 vCPUs, summing to 4.7 min.", "BoltzTraP2, band interpolation and Boltzmann transport, 4 runs (5 atoms, 5 bands): from 25 s to 48 s (both of those: 550 irreducible k-points) on 4 vCPUs (Intel Xeon), summing to 2.4 min.", "BoltzTraP2, band interpolation and search for valleys (5 atoms, 5 bands, 85 irreducible k-points): 9 s on 4 vCPUs (AMD EPYC).", "Together these used 37 vCPU-minutes."]}}